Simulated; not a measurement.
{"material": "monolayer PdSe₂ on Rh(111)", "family": "contacts to monolayer semiconductors", "design": {"channel": "PdSe2", "contact": "Rh", "face": null}, "system": "monolayer PdSe₂ on Rh(111)", "channel": "PdSe₂", "contact": "Rh", "contact_structure": "fcc", "contact_face": "(111)", "method": "One unstrained sheet on a slab of the contact, relaxed in r²SCAN+rVV10 by our DFT code, with 0.1 eV of Gaussian smearing, from a structure that the learned potential PET-MAD had chosen and relaxed. The free sheet's HSE06 band edges, with spin–orbit shifts from r²SCAN in VASP, are placed by the electrostatic potential at the sheet's innermost atoms. The values are the cells' weighted mean.", "check_against_measurements": {"summary": "Against published spectra of 18 monolayers on clean conductors (such as those of Bruix et al.), hole barriers were 0.20 eV off (root mean square, and 0.64 at worst), and the change from one channel to another 0.13 eV off, while three monolayer transistors' electron barriers (Xing et al. and Liu et al.) were 0.16 to 0.63 eV under the calculated ones. The change from one contact to another is much less sure: in those spectra it was 0.23 eV off, no better than predicting no change (0.20), and in devices, mostly of thicker flakes that were calculated as one sheet, it was 0.34 eV off against 0.42, a gain that rests on one laboratory's series, with only 5 of 14 large calculated changes measured at half their size or more. One more measured contact gave no result, as its relaxation didn't settle. A later comparison, with one spectrum each of MoSSe, WSSe, PtTe₂, phosphorene, arsenene and PbI₂ (such as that of Sakano et al.), was worse: their hole barriers were 0.38 eV off (0.73 for phosphorene), and a change of channel 0.41 eV, against 0.73 for predicting none. Beyond those, only the dichalcogenides of Mo and W, PtSe₂, InSe and GaSe were compared. The other properties, the metallic compounds and most of the other contacts weren't.", "properties": {"electron barrier": {"bar": "missed, with an error of 0.23 eV in a change of contact in spectra, against 0.20 for predicting no change, though it met the bar in devices and, over all the spectra, for a change of channel", "least_change_taken_as_resolved": "0.45 eV"}, "hole barrier": {"bar": "missed, with an error of 0.23 eV in a change of contact in spectra, against 0.20 for predicting no change, though it met the bar in devices and, over all the spectra, for a change of channel", "least_change_taken_as_resolved": "0.45 eV"}}, "failed": {"a barrier's change between two contacts, against spectra": "an error in a change of 0.23 eV, against a bar of 0.40 and 0.20 for predicting no change, though it beat that against devices"}}, "limits": "This is an ideal, clean and static contact to an undoped sheet, unlike a metal that is evaporated straight onto one. The free sheet's edges are moved rigidly, which leaves out the contact's screening of the gap and the mixing of their states. Barriers read from transistors can be far lower. Only pure Fe, Co and Ni have spin, and no charge density wave is looked for, though a contact's free top layer can relax into one. The sheet can shift one thin slab's work function by up to about 0.3 eV.", "caution": "Some of these results are doubtful; see the notes after them.", "definitions": "The electron barrier is the sheet's conduction edge less the Fermi level, and the hole barrier the Fermi level less its valence edge. The spacing is between the two facing planes of atoms. The work of separation parts the two without letting either relax.", "free_sheet": {"structure": "pentagonal", "lattice_A": [5.642, 5.847], "ionisation_energy_eV": 5.971, "electron_affinity_eV": 3.726}, "values": {"electron_barrier_eV": 1.016, "hole_barrier_eV": 1.229, "work_function_of_slab_underside_eV": 5.212, "vacuum_level_change_on_adding_sheet_eV": 0.078, "rigid_work_of_separation_J_per_m2": 2.663, "spacing_between_outer_planes_A": 2.046}, "cells": [{"contact_thickness": "4 planes", "contact_strains": [0.0305, -0.0185], "area_A2": 131.93, "weight": 0.5, "values": {"electron_barrier_eV": 1.009, "hole_barrier_eV": 1.236, "work_function_of_slab_underside_eV": 5.186, "vacuum_level_change_on_adding_sheet_eV": 0.104, "rigid_work_of_separation_J_per_m2": 2.66, "spacing_between_outer_planes_A": 2.045}, "largest_force_eV_per_A": 0.037, "structure_from_learned_potential": {"cell_A": [[5.642, 5.847, 0.0], [-11.283, 11.693, 0.0], [0.0, 0.0, 24.411]], "symbols": ["Se", "Se", "Pd", "Pd", "Se", "Se", "Se", "Se", "Pd", "Pd", "Se", "Se", "Se", "Se", "Pd", "Pd", "Se", "Se", "Se", "Se", "Pd", "Pd", "Se", "Se", "Rh", "Rh", "Rh", "Rh", "Rh", "Rh", "Rh", "Rh", "Rh", "Rh", "Rh", "Rh", "Rh", "Rh", "Rh", "Rh", "Rh", "Rh", "Rh", "Rh", "Rh", "Rh", "Rh", "Rh", "Rh", "Rh", "Rh", "Rh", "Rh", "Rh", "Rh", "Rh", "Rh", "Rh", "Rh", "Rh", "Rh", "Rh", "Rh", "Rh", "Rh", "Rh", "Rh", "Rh", "Rh", "Rh", "Rh", "Rh", "Rh", "Rh", "Rh", "Rh", "Rh", "Rh", "Rh", "Rh", "Rh", "Rh", "Rh", "Rh", "Rh", "Rh", "Rh", "Rh", "Rh", "Rh", "Rh", "Rh", "Rh", "Rh", "Rh", "Rh", "Rh", "Rh", "Rh", "Rh", "Rh", "Rh", "Rh", "Rh", "Rh", "Rh", "Rh", "Rh"], "positions_A": [[-8.877, 16.959, 17.308], [-7.195, 19.967, 17.411], [-6.774, 17.804, 16.393], [-3.725, 20.74, 16.133], [-6.001, 21.404, 15.401], [-4.599, 18.502, 15.523], [-8.648, 22.904, 17.3], [-7.291, 25.735, 17.061], [-6.681, 23.665, 16.0], [-3.638, 26.568, 16.478], [-5.898, 27.234, 15.798], [-4.12, 24.413, 15.475], [-3.319, 11.005, 17.146], [-1.804, 13.978, 17.38], [-1.144, 11.837, 16.449], [1.844, 14.735, 16.071], [-0.554, 15.25, 15.393], [1.09, 12.461, 15.608], [-3.268, 16.981, 16.97], [-1.644, 19.828, 17.052], [-1.165, 17.651, 16.019], [1.8, 20.622, 16.239], [-0.478, 21.453, 15.453], [1.114, 18.381, 15.707], [-0.001, 0.009, 13.545], [1.938, 1.959, 13.492], [-0.849, 2.498, 13.476], [3.744, 3.901, 13.5], [1.099, 4.444, 13.478], [-1.647, 5.005, 13.475], [-4.266, 5.575, 13.478], [2.938, 6.414, 13.55], [0.19, 6.949, 13.491], [-2.394, 7.535, 13.486], [-5.066, 8.109, 13.571], [-7.759, 8.666, 13.577], [2.147, 8.929, 13.491], [-0.541, 9.477, 13.476], [-3.166, 10.046, 13.458], [-5.854, 10.685, 13.416], [-8.546, 11.154, 13.464], [-1.332, 11.987, 13.477], [-3.944, 12.539, 13.452], [-6.72, 13.11, 13.442], [-4.77, 15.034, 13.49], [-6.0, 16.055, 11.303], [-9.761, 12.157, 11.303], [4.477, 6.867, 11.303], [-7.88, 14.106, 11.303], [0.716, 2.97, 11.303], [-1.97, 3.526, 11.303], [0.985, 9.93, 11.303], [2.597, 4.918, 11.303], [-0.09, 5.475, 11.303], [-2.776, 6.032, 11.303], [-5.462, 6.589, 11.303], [-2.507, 12.992, 11.303], [1.791, 7.424, 11.303], [-0.896, 7.981, 11.303], [-3.582, 8.538, 11.303], [-6.268, 9.095, 11.303], [-8.955, 9.652, 11.303], [-1.701, 10.487, 11.303], [-4.388, 11.044, 11.303], [-7.074, 11.6, 11.303], [-5.194, 13.549, 11.303], [-6.358, 14.57, 9.143], [-10.119, 10.672, 9.143], [4.119, 5.382, 9.143], [-8.238, 12.621, 9.143], [0.358, 1.485, 9.143], [3.313, 7.888, 9.143], [0.627, 8.445, 9.143], [2.239, 3.434, 9.143], [-0.448, 3.99, 9.143], [-3.134, 4.547, 9.143], [-0.179, 10.951, 9.143], [-2.866, 11.508, 9.143], [1.433, 5.939, 9.143], [-1.254, 6.496, 9.143], [-3.94, 7.053, 9.143], [-6.627, 7.61, 9.143], [-3.672, 14.013, 9.143], [-2.06, 9.002, 9.143], [-4.746, 9.559, 9.143], [-7.432, 10.116, 9.143], [-5.552, 12.064, 9.143], [-6.716, 13.085, 7.0], [-4.836, 15.034, 7.0], [-7.522, 15.591, 7.0], [-8.597, 11.136, 7.0], [-5.642, 17.54, 7.0], [2.955, 6.403, 7.0], [0.269, 6.96, 7.0], [1.88, 1.949, 7.0], [-0.806, 2.506, 7.0], [2.149, 8.909, 7.0], [-0.537, 9.466, 7.0], [-3.224, 10.023, 7.0], [1.075, 4.454, 7.0], [-1.612, 5.011, 7.0], [-4.298, 5.568, 7.0], [-1.343, 11.972, 7.0], [-4.03, 12.528, 7.0], [-2.418, 7.517, 7.0], [-5.104, 8.074, 7.0], [-7.791, 8.631, 7.0], [-5.91, 10.58, 7.0]]}, "structure_after_dft": {"cell_A": [[5.642, 5.847, 0.0], [-11.283, 11.693, 0.0], [0.0, 0.0, 24.411]], "symbols": ["Se", "Se", "Pd", "Pd", "Se", "Se", "Se", "Se", "Pd", "Pd", "Se", "Se", "Se", "Se", "Pd", "Pd", "Se", "Se", "Se", "Se", "Pd", "Pd", "Se", "Se", "Rh", "Rh", "Rh", "Rh", "Rh", "Rh", "Rh", "Rh", "Rh", "Rh", "Rh", "Rh", "Rh", "Rh", "Rh", "Rh", "Rh", "Rh", "Rh", "Rh", "Rh", "Rh", "Rh", "Rh", "Rh", "Rh", "Rh", "Rh", "Rh", "Rh", "Rh", "Rh", "Rh", "Rh", "Rh", "Rh", "Rh", "Rh", "Rh", "Rh", "Rh", "Rh", "Rh", "Rh", "Rh", "Rh", "Rh", "Rh", "Rh", "Rh", "Rh", "Rh", "Rh", "Rh", "Rh", "Rh", "Rh", "Rh", "Rh", "Rh", "Rh", "Rh", "Rh", "Rh", "Rh", "Rh", "Rh", "Rh", "Rh", "Rh", "Rh", "Rh", "Rh", "Rh", "Rh", "Rh", "Rh", "Rh", "Rh", "Rh", "Rh", "Rh", "Rh", "Rh"], "positions_A": [[-8.749, 16.912, 17.407], [-7.313, 19.982, 17.562], [-6.808, 17.929, 16.351], [-3.597, 20.884, 15.918], [-6.016, 21.506, 15.374], [-4.607, 18.596, 15.538], [-8.52, 22.923, 17.39], [-7.309, 25.779, 17.076], [-6.83, 23.799, 15.808], [-3.586, 26.684, 16.376], [-5.908, 27.318, 15.805], [-4.034, 24.499, 15.431], [-3.347, 11.033, 17.122], [-2.046, 13.928, 17.563], [-1.212, 11.933, 16.38], [1.884, 14.808, 15.943], [-0.634, 15.278, 15.408], [1.06, 12.526, 15.593], [-3.238, 17.009, 17.026], [-1.752, 19.837, 17.124], [-1.237, 17.754, 15.897], [1.786, 20.696, 16.181], [-0.492, 21.565, 15.431], [1.067, 18.471, 15.691], [0.015, 0.012, 13.579], [1.957, 1.948, 13.49], [-0.836, 2.513, 13.479], [3.753, 3.904, 13.488], [1.108, 4.451, 13.484], [-1.64, 5.02, 13.448], [-4.256, 5.579, 13.494], [2.952, 6.428, 13.501], [0.209, 6.975, 13.506], [-2.39, 7.544, 13.472], [-5.077, 8.116, 13.57], [-7.751, 8.674, 13.537], [2.132, 8.932, 13.511], [-0.56, 9.488, 13.487], [-3.165, 10.056, 13.446], [-5.856, 10.682, 13.442], [-8.553, 11.158, 13.468], [-1.343, 11.996, 13.471], [-3.948, 12.544, 13.459], [-6.696, 13.117, 13.432], [-4.762, 15.048, 13.493], [-6.0, 16.055, 11.299], [-9.761, 12.157, 11.299], [4.477, 6.867, 11.299], [-7.88, 14.106, 11.299], [0.716, 2.97, 11.299], [-1.97, 3.526, 11.299], [0.985, 9.93, 11.299], [2.597, 4.918, 11.299], [-0.09, 5.475, 11.299], [-2.776, 6.032, 11.299], [-5.462, 6.589, 11.299], [-2.507, 12.992, 11.299], [1.791, 7.424, 11.299], [-0.896, 7.981, 11.299], [-3.582, 8.538, 11.299], [-6.268, 9.095, 11.299], [-8.955, 9.652, 11.299], [-1.701, 10.487, 11.299], [-4.388, 11.044, 11.299], [-7.074, 11.6, 11.299], [-5.194, 13.549, 11.299], [-6.358, 14.57, 9.153], [-10.119, 10.672, 9.153], [4.119, 5.382, 9.153], [-8.238, 12.621, 9.153], [0.358, 1.485, 9.153], [3.313, 7.888, 9.153], [0.627, 8.445, 9.153], [2.239, 3.434, 9.153], [-0.448, 3.99, 9.153], [-3.134, 4.547, 9.153], [-0.179, 10.951, 9.153], [-2.866, 11.508, 9.153], [1.433, 5.939, 9.153], [-1.254, 6.496, 9.153], [-3.94, 7.053, 9.153], [-6.627, 7.61, 9.153], [-3.672, 14.013, 9.153], [-2.06, 9.002, 9.153], [-4.746, 9.559, 9.153], [-7.432, 10.116, 9.153], [-5.552, 12.064, 9.153], [-6.716, 13.085, 7.012], [-4.836, 15.034, 7.012], [-7.522, 15.591, 7.012], [-8.597, 11.136, 7.012], [-5.642, 17.54, 7.012], [2.955, 6.403, 7.012], [0.269, 6.96, 7.012], [1.88, 1.949, 7.012], [-0.806, 2.506, 7.012], [2.149, 8.909, 7.012], [-0.537, 9.466, 7.012], [-3.224, 10.023, 7.012], [1.075, 4.454, 7.012], [-1.612, 5.011, 7.012], [-4.298, 5.568, 7.012], [-1.343, 11.972, 7.012], [-4.03, 12.528, 7.012], [-2.418, 7.517, 7.012], [-5.104, 8.074, 7.012], [-7.791, 8.631, 7.012], [-5.91, 10.58, 7.012]]}}, {"contact_thickness": "5 planes", "contact_strains": [0.0305, -0.0185], "area_A2": 131.93, "weight": 0.5, "values": {"electron_barrier_eV": 1.023, "hole_barrier_eV": 1.222, "work_function_of_slab_underside_eV": 5.238, "vacuum_level_change_on_adding_sheet_eV": 0.052, "rigid_work_of_separation_J_per_m2": 2.666, "spacing_between_outer_planes_A": 2.047}, "largest_force_eV_per_A": 0.024, "structure_from_learned_potential": {"cell_A": [[5.642, 5.847, 0.0], [-11.283, 11.693, 0.0], [0.0, 0.0, 26.599]], "symbols": ["Se", "Se", "Pd", "Pd", "Se", "Se", "Se", "Se", "Pd", "Pd", "Se", "Se", "Se", "Se", "Pd", "Pd", "Se", "Se", "Se", "Se", "Pd", "Pd", "Se", "Se", "Rh", "Rh", "Rh", "Rh", "Rh", "Rh", "Rh", "Rh", "Rh", "Rh", "Rh", "Rh", "Rh", "Rh", "Rh", "Rh", "Rh", "Rh", "Rh", "Rh", "Rh", "Rh", "Rh", "Rh", "Rh", "Rh", "Rh", "Rh", "Rh", "Rh", "Rh", "Rh", "Rh", "Rh", "Rh", "Rh", "Rh", "Rh", "Rh", "Rh", "Rh", "Rh", "Rh", "Rh", "Rh", "Rh", "Rh", "Rh", "Rh", "Rh", "Rh", "Rh", "Rh", "Rh", "Rh", "Rh", "Rh", "Rh", "Rh", "Rh", "Rh", "Rh", "Rh", "Rh", "Rh", "Rh", "Rh", "Rh", "Rh", "Rh", "Rh", "Rh", "Rh", "Rh", "Rh", "Rh", "Rh", "Rh", "Rh", "Rh", "Rh", "Rh", "Rh", "Rh", "Rh", "Rh", "Rh", "Rh", "Rh", "Rh", "Rh", "Rh", "Rh", "Rh", "Rh", "Rh", "Rh", "Rh", "Rh", "Rh", "Rh", "Rh", "Rh", "Rh", "Rh"], "positions_A": [[-5.427, 12.882, 19.494], [-4.073, 15.708, 19.253], [-3.466, 13.642, 18.184], [-0.417, 16.546, 18.67], [-2.68, 17.21, 17.994], [-0.895, 14.391, 17.665], [-5.742, 18.517, 19.344], [-4.226, 21.492, 19.579], [-3.568, 19.351, 18.645], [-0.58, 22.249, 18.264], [-2.979, 22.765, 17.591], [-1.335, 19.976, 17.8], [-0.05, 6.955, 19.168], [1.573, 9.801, 19.246], [2.053, 7.625, 18.212], [5.019, 10.596, 18.437], [2.739, 11.424, 17.651], [4.333, 8.354, 17.904], [-0.018, 12.781, 19.502], [1.668, 15.792, 19.599], [2.086, 13.625, 18.586], [5.136, 16.562, 18.326], [2.861, 17.227, 17.594], [4.262, 14.322, 17.718], [0.056, 0.02, 15.65], [1.888, 1.962, 15.67], [-0.723, 2.514, 15.648], [3.795, 3.931, 15.765], [1.105, 4.488, 15.772], [-1.548, 5.012, 15.684], [-4.313, 5.571, 15.692], [3.008, 6.504, 15.61], [0.318, 6.976, 15.656], [-2.418, 7.525, 15.735], [-5.122, 8.082, 15.741], [-7.871, 8.618, 15.684], [2.144, 8.931, 15.634], [-0.482, 9.473, 15.684], [-3.267, 10.013, 15.668], [-5.914, 10.597, 15.684], [-8.602, 11.146, 15.671], [-1.319, 11.959, 15.669], [-4.067, 12.52, 15.665], [-6.687, 13.089, 15.669], [-4.814, 15.05, 15.679], [-6.0, 16.055, 13.506], [-9.761, 12.157, 13.506], [4.477, 6.867, 13.506], [-7.88, 14.106, 13.506], [0.716, 2.97, 13.506], [-1.97, 3.526, 13.506], [0.985, 9.93, 13.506], [2.597, 4.918, 13.506], [-0.09, 5.475, 13.506], [-2.776, 6.032, 13.506], [-5.462, 6.589, 13.506], [-2.507, 12.992, 13.506], [1.791, 7.424, 13.506], [-0.896, 7.981, 13.506], [-3.582, 8.538, 13.506], [-6.268, 9.095, 13.506], [-8.955, 9.652, 13.506], [-1.701, 10.487, 13.506], [-4.388, 11.044, 13.506], [-7.074, 11.6, 13.506], [-5.194, 13.549, 13.506], [-6.358, 14.57, 11.316], [-10.119, 10.672, 11.316], [4.119, 5.382, 11.316], [-8.238, 12.621, 11.316], [0.358, 1.485, 11.316], [3.313, 7.888, 11.316], [0.627, 8.445, 11.316], [2.239, 3.434, 11.316], [-0.448, 3.99, 11.316], [-3.134, 4.547, 11.316], [-0.179, 10.951, 11.316], [-2.866, 11.508, 11.316], [1.433, 5.939, 11.316], [-1.254, 6.496, 11.316], [-3.94, 7.053, 11.316], [-6.627, 7.61, 11.316], [-3.672, 14.013, 11.316], [-2.06, 9.002, 11.316], [-4.746, 9.559, 11.316], [-7.432, 10.116, 11.316], [-5.552, 12.064, 11.316], [-6.716, 13.085, 9.14], [-4.836, 15.034, 9.14], [-7.522, 15.591, 9.14], [-8.597, 11.136, 9.14], [-5.642, 17.54, 9.14], [2.955, 6.403, 9.14], [0.269, 6.96, 9.14], [1.88, 1.949, 9.14], [-0.806, 2.506, 9.14], [2.149, 8.909, 9.14], [-0.537, 9.466, 9.14], [-3.224, 10.023, 9.14], [1.075, 4.454, 9.14], [-1.612, 5.011, 9.14], [-4.298, 5.568, 9.14], [-1.343, 11.972, 9.14], [-4.03, 12.528, 9.14], [-2.418, 7.517, 9.14], [-5.104, 8.074, 9.14], [-7.791, 8.631, 9.14], [-5.91, 10.58, 9.14], [-7.074, 11.6, 7.0], [-5.194, 13.549, 7.0], [-7.88, 14.106, 7.0], [-8.955, 9.652, 7.0], [-6.0, 16.055, 7.0], [2.597, 4.918, 7.0], [-0.09, 5.475, 7.0], [-9.761, 12.157, 7.0], [4.477, 6.867, 7.0], [1.791, 7.424, 7.0], [-0.896, 7.981, 7.0], [-3.582, 8.538, 7.0], [0.716, 2.97, 7.0], [-1.97, 3.526, 7.0], [0.985, 9.93, 7.0], [-1.701, 10.487, 7.0], [-4.388, 11.044, 7.0], [-2.776, 6.032, 7.0], [-5.462, 6.589, 7.0], [-2.507, 12.992, 7.0], [-6.268, 9.095, 7.0]]}, "structure_after_dft": {"cell_A": [[5.642, 5.847, 0.0], [-11.283, 11.693, 0.0], [0.0, 0.0, 26.599]], "symbols": ["Se", "Se", "Pd", "Pd", "Se", "Se", "Se", "Se", "Pd", "Pd", "Se", "Se", "Se", "Se", "Pd", "Pd", "Se", "Se", "Se", "Se", "Pd", "Pd", "Se", "Se", "Rh", "Rh", "Rh", "Rh", "Rh", "Rh", "Rh", "Rh", "Rh", "Rh", "Rh", "Rh", "Rh", "Rh", "Rh", "Rh", "Rh", "Rh", "Rh", "Rh", "Rh", "Rh", "Rh", "Rh", "Rh", "Rh", "Rh", "Rh", "Rh", "Rh", "Rh", "Rh", "Rh", "Rh", "Rh", "Rh", "Rh", "Rh", "Rh", "Rh", "Rh", "Rh", "Rh", "Rh", "Rh", "Rh", "Rh", "Rh", "Rh", "Rh", "Rh", "Rh", "Rh", "Rh", "Rh", "Rh", "Rh", "Rh", "Rh", "Rh", "Rh", "Rh", "Rh", "Rh", "Rh", "Rh", "Rh", "Rh", "Rh", "Rh", "Rh", "Rh", "Rh", "Rh", "Rh", "Rh", "Rh", "Rh", "Rh", "Rh", "Rh", "Rh", "Rh", "Rh", "Rh", "Rh", "Rh", "Rh", "Rh", "Rh", "Rh", "Rh", "Rh", "Rh", "Rh", "Rh", "Rh", "Rh", "Rh", "Rh", "Rh", "Rh", "Rh", "Rh", "Rh"], "positions_A": [[-5.3, 12.885, 19.616], [-4.089, 15.76, 19.274], [-3.669, 13.779, 17.976], [-0.371, 16.661, 18.582], [-2.696, 17.287, 18.005], [-0.791, 14.49, 17.602], [-5.781, 18.554, 19.312], [-4.427, 21.466, 19.727], [-3.634, 19.446, 18.572], [-0.552, 22.312, 18.162], [-3.047, 22.804, 17.606], [-1.364, 20.033, 17.786], [-0.05, 7.019, 19.165], [1.469, 9.819, 19.328], [2.002, 7.733, 18.119], [5.012, 10.676, 18.37], [2.732, 11.554, 17.622], [4.292, 8.449, 17.89], [0.083, 12.748, 19.6], [1.544, 15.824, 19.773], [2.024, 13.767, 18.551], [5.297, 16.729, 18.079], [2.848, 17.345, 17.564], [4.221, 14.454, 17.73], [0.054, 0.025, 15.634], [1.874, 1.963, 15.653], [-0.724, 2.509, 15.651], [3.786, 3.927, 15.758], [1.114, 4.487, 15.74], [-1.54, 5.014, 15.681], [-4.314, 5.565, 15.681], [3.011, 6.496, 15.628], [0.314, 6.961, 15.644], [-2.408, 7.522, 15.778], [-5.098, 8.083, 15.684], [-7.862, 8.637, 15.704], [2.155, 8.933, 15.617], [-0.46, 9.452, 15.685], [-3.253, 10.023, 15.676], [-5.932, 10.59, 15.708], [-8.622, 11.146, 15.681], [-1.318, 11.97, 15.675], [-4.064, 12.524, 15.631], [-6.682, 13.082, 15.683], [-4.814, 15.052, 15.652], [-6.0, 16.055, 13.497], [-9.761, 12.157, 13.497], [4.477, 6.867, 13.497], [-7.88, 14.106, 13.497], [0.716, 2.97, 13.497], [-1.97, 3.526, 13.497], [0.985, 9.93, 13.497], [2.597, 4.918, 13.497], [-0.09, 5.475, 13.497], [-2.776, 6.032, 13.497], [-5.462, 6.589, 13.497], [-2.507, 12.992, 13.497], [1.791, 7.424, 13.497], [-0.896, 7.981, 13.497], [-3.582, 8.538, 13.497], [-6.268, 9.095, 13.497], [-8.955, 9.652, 13.497], [-1.701, 10.487, 13.497], [-4.388, 11.044, 13.497], [-7.074, 11.6, 13.497], [-5.194, 13.549, 13.497], [-6.358, 14.57, 11.318], [-10.119, 10.672, 11.318], [4.119, 5.382, 11.318], [-8.238, 12.621, 11.318], [0.358, 1.485, 11.318], [3.313, 7.888, 11.318], [0.627, 8.445, 11.318], [2.239, 3.434, 11.318], [-0.448, 3.99, 11.318], [-3.134, 4.547, 11.318], [-0.179, 10.951, 11.318], [-2.866, 11.508, 11.318], [1.433, 5.939, 11.318], [-1.254, 6.496, 11.318], [-3.94, 7.053, 11.318], [-6.627, 7.61, 11.318], [-3.672, 14.013, 11.318], [-2.06, 9.002, 11.318], [-4.746, 9.559, 11.318], [-7.432, 10.116, 11.318], [-5.552, 12.064, 11.318], [-6.716, 13.085, 9.154], [-4.836, 15.034, 9.154], [-7.522, 15.591, 9.154], [-8.597, 11.136, 9.154], [-5.642, 17.54, 9.154], [2.955, 6.403, 9.154], [0.269, 6.96, 9.154], [1.88, 1.949, 9.154], [-0.806, 2.506, 9.154], [2.149, 8.909, 9.154], [-0.537, 9.466, 9.154], [-3.224, 10.023, 9.154], [1.075, 4.454, 9.154], [-1.612, 5.011, 9.154], [-4.298, 5.568, 9.154], [-1.343, 11.972, 9.154], [-4.03, 12.528, 9.154], [-2.418, 7.517, 9.154], [-5.104, 8.074, 9.154], [-7.791, 8.631, 9.154], [-5.91, 10.58, 9.154], [-7.074, 11.6, 7.014], [-5.194, 13.549, 7.014], [-7.88, 14.106, 7.014], [-8.955, 9.652, 7.014], [-6.0, 16.055, 7.014], [2.597, 4.918, 7.014], [-0.09, 5.475, 7.014], [-9.761, 12.157, 7.014], [4.477, 6.867, 7.014], [1.791, 7.424, 7.014], [-0.896, 7.981, 7.014], [-3.582, 8.538, 7.014], [0.716, 2.97, 7.014], [-1.97, 3.526, 7.014], [0.985, 9.93, 7.014], [-1.701, 10.487, 7.014], [-4.388, 11.044, 7.014], [-2.776, 6.032, 7.014], [-5.462, 6.589, 7.014], [-2.507, 12.992, 7.014], [-6.268, 9.095, 7.014]]}}], "notes_on_the_results": {"notes": ["a bond in the sheet has changed by over 10%, so the barriers only say where the free sheet's edges would lie"]}, "run_times": ["starting structure from the learned potential PET-MAD, 2 runs (108 to 129 atoms): 73 to 97 s each on 16 vCPUs (Intel Xeon).", "r²SCAN+rVV10 relaxation in our DFT code, 2 runs (108 to 129 atoms): 913 to 1,152 s each on 60 vCPUs (AMD EPYC).", "r²SCAN+rVV10 single point in our DFT code, 2 runs (108 to 129 atoms): 289 to 316 s each on 60 vCPUs (AMD EPYC).", "r²SCAN+rVV10 single points on the whole and its two parts in our DFT code, 2 runs (108 to 129 atoms): 349 to 386 s each on 60 vCPUs (AMD EPYC, Intel Xeon)."]}